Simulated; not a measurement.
{"material": "Fe(110) on NaCl(110) (rock salt structure)", "family": "metal films on oxides and halides", "design": {"metal": "Fe(110)", "substrate": "NaCl(110)"}, "interface": "Fe(110) on NaCl(110) (rock salt structure)", "metal_structure": "bcc", "model": "A clean film on a clean face, at 0 K. It is strained to a common cell with at least six of its atoms to a layer, and never to a smaller one or a multiple of that, even where the two lattices match, so it usually meets the face at many different sites. The work of adhesion is the work to part them, or twice the metal's surface energy if that is less. The contact angle follows from it by the Young–Dupré equation.", "method": "r²SCAN+rVV10 with PAW at 450 eV, in the DFT code. The learned potential PET-MAD searched for the face's reconstruction and the film's placing, and DFT relaxed the lowest that it found, with the ceramic's lower half held and the film's outer layers rigid. There is no dipole correction. Each material's crystal and surface energy, and an insulator's band edges, were calculated once beforehand, and aren't among this design's timed runs.", "check_against_measurements": {"summary": "The work of adhesion was compared with published wetting, mostly read at second hand (Harding 1970, Ogino 1973, Li 1992, Gladkikh 2015, and others). Nearly all is of liquid drops, whose works were divided by 0.78, the median ratio of the liquids' measured tensions to the calculated surface energies. On 46 pairs, changes were 0.73 J/m² off, against 0.84 for predicting none, but changes of substrate alone were no better than predicting none, and Fe, Co and Ni on silica came out about 1 J/m² too low. So the least change is supported only for a change of metal. A single contact angle, fitted to all pairs, does better, at 0.60. Pairs that reacted in the laboratory were left out, though some are allowed here, such as Ti on MgO. The angle was not scored, and the height and the barrier are unchecked. Three pairs that were found later, on Y₂O₃ and BaTiO₃, were missed by 0.4 to 0.6 J/m², and leave those figures nearly as they are. Only 16 of the listed crystals were compared, so the rest are unchecked, as are films of Sb, Bi and compounds.", "properties": {"work of adhesion": {"bar": "missed, with an error in a change of 0.73 J/m² where at most 0.45 was allowed, and 73% of signs right where 80% were needed", "least_change_taken_as_resolved": "0.8 J/m²"}}, "failed": {"a work of adhesion's change between two substrates": "an error in a change of 0.68 J/m², against a bar of 0.45 and 0.60 for predicting no change"}}, "warnings": ["PET-MAD has no spin and distorts iron films, so this placing is little better than random. A defect left in the film can lower the work by about 0.25 J/m².", "The pair was screened for reactions by a potential with no spin, which can miss this metal's."], "work_of_adhesion_J_per_m2": 0.71, "work_to_part_J_per_m2": 0.71, "work_to_part_before_sides_relax_J_per_m2": 0.84, "work_to_part_by_PET_MAD_J_per_m2": 0.79, "given_back_as_sides_relax_J_per_m2": {"film": 0.11, "ceramic": 0.02}, "contact_angle_degrees": 138, "metal_surface_energy_J_per_m2": 2.84, "ceramic_surface_energy_mean_of_both_faces_J_per_m2": 0.47, "first_layer_above_highest_ceramic_atom_angstrom": 2.52, "first_layer_to_nearest_ceramic_atom": {"Fe–Na": {"least_angstrom": 2.9, "mean_angstrom": 3.33, "film_atoms": 12, "film_atoms_near_the_least": 4, "near_means_within_angstrom": 0.35}, "Fe–Cl": {"least_angstrom": 2.46, "mean_angstrom": 3.25, "film_atoms": 12, "film_atoms_near_the_least": 4, "near_means_within_angstrom": 0.35}}, "in_the_top_angstrom_of_a_cell_of_the_bare_face": "1 Cl and 1 Na", "area_angstrom2": 65.7, "film_principal_strains": [-0.0249, -0.0249], "angle_as_laid_between_film_shortest_in_plane_bond_and_face_shortest_repeat_degrees": 35.3, "k_mesh": [4, 3, 1], "electron_barrier_with_HSE06_edges_eV": 2.31, "ceramic_HSE06_gap_on_its_mesh_eV": 6.65, "barrier_range_over_the_middle_atoms_eV": 0.16, "barrier_definition": "The bulk's HSE06 conduction edge, lined up on the electrostatic potential at the slab's middle atoms, less the slab's r²SCAN+rVV10 Fermi level. The range is the span of those atoms' line-ups. That span is between single sites of a thin, relaxed slab, and isn't the mean's error. In 173 test designs the innermost atoms alone moved the mean by at most about 0.25 eV.", "bulk_HSE06_and_r2SCAN_edges_seconds_on_16_CPUs": 3, "structure_relaxed_by_PET_MAD": {"cell_angstrom": [[3.937, 5.567, 0.0], [-7.873, 5.567, 0.0], [0.0, 0.0, 27.163]], "elements": ["Na", "Na", "Na", "Cl", "Cl", "Cl", "Na", "Na", "Na", "Cl", "Cl", "Cl", "Na", "Na", "Na", "Cl", "Cl", "Cl", "Na", "Na", "Na", "Cl", "Cl", "Cl", "Na", "Na", "Na", "Cl", "Cl", "Cl", "Fe", "Fe", "Fe", "Fe", "Fe", "Fe", "Fe", "Fe", "Fe", "Fe", "Fe", "Fe", "Fe", "Fe", "Fe", "Fe", "Fe", "Fe", "Fe", "Fe", "Fe", "Fe", "Fe", "Fe", "Fe", "Fe", "Fe", "Fe", "Fe", "Fe", "Fe", "Fe", "Fe", "Fe", "Fe", "Fe", "Fe", "Fe", "Fe", "Fe", "Fe", "Fe", "Fe", "Fe", "Fe", "Fe", "Fe", "Fe"], "positions_angstrom": [[-1.974, 8.356, 5.679], [1.963, 2.788, 5.679], [-1.974, 2.788, 5.679], [-1.961, 5.567, 5.5], [-5.898, 5.567, 5.5], [1.975, 5.567, 5.5], [-3.927, 5.57, 7.423], [-7.864, 5.57, 7.423], [0.01, 5.57, 7.423], [-3.937, 8.351, 7.505], [-0.0, 2.784, 7.505], [-3.937, 2.784, 7.505], [-1.968, 8.351, 9.481], [1.968, 2.784, 9.481], [-1.968, 2.784, 9.481], [-1.968, 5.567, 9.481], [-5.905, 5.567, 9.481], [1.968, 5.567, 9.481], [-3.908, 5.58, 11.456], [3.922, 5.564, 11.401], [0.012, 5.566, 11.486], [-3.944, 8.334, 11.465], [0.026, 2.783, 11.44], [-3.965, 2.809, 11.445], [-1.988, 8.27, 13.32], [1.957, 2.886, 13.406], [-1.953, 2.774, 13.271], [-1.954, 5.525, 13.598], [-6.078, 5.689, 13.778], [2.065, 5.573, 13.432], [0.109, 4.265, 16.159], [-1.245, 2.282, 15.964], [2.402, 5.445, 15.824], [-1.878, 5.727, 15.989], [-3.224, 3.613, 15.922], [0.462, 6.872, 15.962], [-3.822, 7.183, 16.142], [-5.146, 5.053, 15.819], [-1.478, 8.241, 16.008], [2.097, 2.949, 16.21], [-7.127, 6.515, 15.821], [-3.476, 9.571, 15.973], [1.589, 4.472, 17.811], [0.355, 2.345, 17.67], [-0.055, -0.11, 17.719], [-0.424, 5.838, 17.796], [-1.626, 3.768, 17.665], [-2.026, 1.219, 17.755], [-2.36, 7.214, 17.815], [-3.599, 5.15, 17.613], [-3.959, 2.654, 17.788], [-4.306, 8.645, 17.848], [-5.564, 6.519, 17.631], [-5.925, 4.074, 17.764], [-0.182, 4.613, 19.645], [-0.838, 2.293, 19.645], [2.443, 5.54, 19.645], [-2.15, 6.004, 19.645], [-2.806, 3.685, 19.645], [0.474, 6.932, 19.645], [-4.118, 7.396, 19.645], [-4.774, 5.077, 19.645], [-1.494, 8.324, 19.645], [1.787, 3.221, 19.645], [-6.743, 6.468, 19.645], [-3.462, 9.716, 19.645], [1.13, 5.077, 21.663], [0.474, 2.757, 21.663], [-0.182, 0.437, 21.663], [-0.838, 6.468, 21.663], [-1.494, 4.149, 21.663], [-2.15, 1.829, 21.663], [-2.806, 7.86, 21.663], [-3.462, 5.54, 21.663], [-4.118, 3.221, 21.663], [-4.774, 9.252, 21.663], [-5.43, 6.932, 21.663], [-6.087, 4.613, 21.663]]}, "structure_relaxed_by_DFT": {"cell_angstrom": [[3.937, 5.567, 0.0], [-7.873, 5.567, 0.0], [0.0, 0.0, 27.163]], "elements": ["Na", "Na", "Na", "Cl", "Cl", "Cl", "Na", "Na", "Na", "Cl", "Cl", "Cl", "Na", "Na", "Na", "Cl", "Cl", "Cl", "Na", "Na", "Na", "Cl", "Cl", "Cl", "Na", "Na", "Na", "Cl", "Cl", "Cl", "Fe", "Fe", "Fe", "Fe", "Fe", "Fe", "Fe", "Fe", "Fe", "Fe", "Fe", "Fe", "Fe", "Fe", "Fe", "Fe", "Fe", "Fe", "Fe", "Fe", "Fe", "Fe", "Fe", "Fe", "Fe", "Fe", "Fe", "Fe", "Fe", "Fe", "Fe", "Fe", "Fe", "Fe", "Fe", "Fe", "Fe", "Fe", "Fe", "Fe", "Fe", "Fe", "Fe", "Fe", "Fe", "Fe", "Fe", "Fe"], "positions_angstrom": [[-1.974, 8.356, 5.679], [1.963, 2.788, 5.679], [-1.974, 2.788, 5.679], [-1.961, 5.567, 5.5], [-5.898, 5.567, 5.5], [1.975, 5.567, 5.5], [-3.927, 5.57, 7.423], [-7.864, 5.57, 7.423], [0.01, 5.57, 7.423], [-3.937, 8.351, 7.505], [-0.0, 2.784, 7.505], [-3.937, 2.784, 7.505], [-1.968, 8.351, 9.481], [1.968, 2.784, 9.481], [-1.968, 2.784, 9.481], [-1.968, 5.567, 9.481], [-5.905, 5.567, 9.481], [1.968, 5.567, 9.481], [-3.949, 5.55, 11.422], [3.967, 5.546, 11.451], [-0.003, 5.553, 11.433], [-3.933, 8.336, 11.441], [0.014, 2.761, 11.445], [-3.935, 2.765, 11.433], [-1.953, 8.295, 13.348], [1.981, 2.761, 13.357], [-1.953, 2.747, 13.347], [-2.015, 5.536, 13.376], [-5.829, 5.505, 13.527], [1.999, 5.536, 13.366], [-0.138, 4.418, 16.069], [-0.798, 2.136, 16.176], [2.486, 5.396, 15.772], [-2.066, 5.862, 15.811], [-2.758, 3.533, 16.165], [0.528, 6.808, 16.086], [-4.061, 7.28, 16.096], [-4.75, 4.915, 15.88], [-1.426, 8.171, 16.216], [1.854, 3.085, 16.238], [-6.678, 6.362, 15.998], [-3.407, 9.559, 16.111], [1.182, 4.932, 18.094], [0.516, 2.605, 18.174], [-0.139, 0.293, 18.071], [-0.806, 6.312, 18.101], [-1.447, 4.003, 18.144], [-2.118, 1.667, 18.148], [-2.766, 7.705, 18.153], [-3.419, 5.395, 18.053], [-4.066, 3.078, 18.171], [-4.708, 9.117, 18.164], [-5.388, 6.781, 18.121], [-6.029, 4.476, 18.116], [-0.126, 4.43, 20.19], [-0.783, 2.11, 20.19], [2.498, 5.357, 20.19], [-2.095, 5.821, 20.19], [-2.751, 3.502, 20.19], [0.53, 6.749, 20.19], [-4.063, 7.213, 20.19], [-4.719, 4.894, 20.19], [-1.439, 8.141, 20.19], [1.842, 3.038, 20.19], [-6.688, 6.285, 20.19], [-3.407, 9.533, 20.19], [1.186, 4.894, 22.208], [0.53, 2.574, 22.208], [-0.126, 0.254, 22.208], [-0.783, 6.285, 22.208], [-1.439, 3.966, 22.208], [-2.095, 1.646, 22.208], [-2.751, 7.677, 22.208], [-3.407, 5.357, 22.208], [-4.063, 3.038, 22.208], [-4.719, 9.069, 22.208], [-5.375, 6.749, 22.208], [-6.031, 4.43, 22.208]]}, "run_times": ["search of a film's placings with PET-MAD (78 atoms): 80 s on 16 vCPUs (AMD EPYC).", "r²SCAN+rVV10 relaxation of a slab, 6 runs (30 to 78 atoms): 19 to 1,203 s each on 16 vCPUs (AMD EPYC).", "r²SCAN+rVV10 levels of a slab (78 atoms): 155 s on 16 vCPUs (AMD EPYC)."]}